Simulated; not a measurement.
{"title": "On GaN(0001), with three F for every four top Ga atoms, Sn(acac)₂ hands one acac to one Ga atom, and leaves with one of the surface's halogen atoms", "sort": "barrier of a ligand exchange", "process": "A model of a step in thermal atomic layer etching. Materials and reagents are varied systematically, so this pair needn't be a known or workable etch.", "equation": "F* + Sn(acac)₂ → acac* + SnF(acac)", "notation": "A star marks what is bound to the surface. Each gas is the one written molecule, though some would condense or form dimers, as those of Al and Ga do strongly. acac is acetylacetonate.", "surface": "GaN(0001), with three F for every four top Ga atoms. The reacting atom is one of the top Ga atoms, chosen for its bonds to F. It starts with 3 N and 3 F as neighbours, of which no F is terminal. Only paths that hand the ligand to that atom were searched.", "series": [{"series": "On fluorides and fluorinated surfaces, Sn(acac)₂ hands one acac to a metal atom, and leaves with one of the surface's halogen atoms", "what_changes": "the surface", "here": "GaN(0001), with three F for every four top Ga atoms"}, {"series": "On GaN(0001), with three F for every four top Ga atoms, a reagent hands one acac to one Ga atom, and leaves with one of the surface's halogen atoms", "what_changes": "the reagent", "here": "Sn(acac)₂"}], "method": {"slab": "The slab was cut from the bulk crystal, with 4 bilayers, and H on three in four of the back's N atoms, which fills its bands. The lowest 2 bilayers and those H are held. A search with a learned potential then led to a lower form of its top, which DFT confirmed and relaxed. For this record DFT relaxed all but the 76 held atoms of the slab's 152 (Ga₆₄N₆₄H₁₂F₁₂), in a periodic cell of 12.71 by 12.71 Å at 120° (1.40 nm²) that is 30 Å high.", "dft": "Plane-wave PAW DFT, with a cutoff of 570 eV (around which the plane waves fade out), the Γ point alone, Gaussian smearing of 0.02 eV and a dipole correction. Each gas is one molecule in a box, at the same cutoff. Structures were converged on r²SCAN+rVV10's own forces, to 0.03 eV/Å unless a doubt says otherwise, by our optimiser, in which a learned potential only chooses the next point. Each energy is then a single point with a search for lower electronic states, magnetic ones included. The values in HSE06-D3(BJ), rev-vdW-DF2, RPBE and ωB97M-V are such single points on r²SCAN+rVV10's structures, and not those methods' own minima or saddles. RPBE has no dispersion term, so can put a state that dispersion binds, as it does a large adsorbed molecule, far too high.", "search": "Paths were searched with the potential PET-MAD (PET-MAD-S 1.6, learned from r²SCAN without spin), with D3(BJ) added. From 64 choices of reacting atoms it relaxed 417 poses with the bonds half made, tried to climb from 84 of them to saddles, and drove the bonds from 30 other starts, and found 11 paths, repeats included. The choices were of these sorts: Sn goes to a bridging F of the same Ga atom; Sn goes to a bridging F that isn't bonded to that Ga atom; Sn goes to a terminal F that isn't bonded to that Ga atom. One of the lowest paths was then tried in the DFT run that was kept. Each saddle has a negative curvature in DFT, and was followed down on both sides. A lower path, or another reaction altogether, may exist. Any barrier between the gas and the path's start wasn't searched for in DFT. Where a path's products lie above its saddle, it was ranked mostly by their energy in the potential. The potential also searched for deeper bound states, from about 30 starts in which the ligand had already passed. In r²SCAN+rVV10, none had a rise to the products over 0.1 eV above the path's largest.", "zero_point_terms": "They are harmonic, from the vibrations of 19 atoms at and around the reacting bonds, with all the others held. None is given for a value whose free molecule isn't wholly among those atoms.", "warnings": "The optimiser's points go through the program's interface for dynamics, which can warn of a trajectory's energy whenever the search jumps to an unrelated structure. A real change of electronic state at a given structure shows against its single point, and is then listed as a doubt."}, "known_errors": ["This sort missed our check against the temperatures at which chlorosilanes begin to exchange Cl for F on fluoride powders, which tests only an order. Over 14 cases, the path's highest point over the free reagent in r²SCAN+rVV10 put 16 of 22 like pairs (73%) in the measured order, where the mark was 75% and chance gives 50%. No other reagent or sort of surface was tested. Si(CH₃)₄, which doesn't react, lay above SiCl₄ on 5 of the 5 fluorides that have both values, where the mark was 5 of 6. No single step's measured barrier was found.", "A search with twice the effort and another seed led DFT to a highest saddle or a product over 0.1 eV lower in 8 of 28 repeated cases (by up to 1.19 eV), and to another sort of outcome in 3. On bare oxides alone, it found a lower one in 4 of 7. A finer k-mesh changed 14 cases' energies by 0.003 eV on average (0.4% of their mean size), and by at most 0.01.", "Molecules and crystals passed our check of the changes between like cases, against measured or tabulated enthalpies, which include the vibrations that these energies lack. r²SCAN+rVV10's mean errors, with their shares of the enthalpies' mean size, were 0.17 eV (5%) for 19 sublimations of halides, 0.10 eV (9%) for 13 gaseous dimers and adducts, 0.31 eV (33%) for 9 gas reactions that each exchange two to four F for Cl (half of it from InF₃ alone) and 0.33 eV (35%) for 4 reactions that form gaseous acetylacetonates. In the first two groups its values mostly lie above the enthalpies. On r²SCAN+rVV10's structures the four shares were 4, 8, 50 and 52% in HSE06-D3(BJ); 11, 10, 39 and 46% in rev-vdW-DF2; 43, 42, 41 and 53% in RPBE; 4, 5, 35 and 24% in ωB97M-V.", "Energies are electronic ones, extrapolated to no smearing, with no zero-point, thermal or entropy terms and no spin–orbit coupling. They hold for this slab and coverage, and the slab's size wasn't varied for this case."], "doubts": ["The slab is undoped, so the field of the crystal's spontaneous polarisation isn't screened by carriers.", "Some of these results are doubtful; see the notes after them."], "reacting_bonds": {"site_and_mechanism": "Sn goes to a terminal F that isn't bonded to that Ga atom", "bonds_to_form": ["O168–Ga127", "Sn153–F142"], "bonds_to_break": ["Sn153–O168", "Sn153–O174"], "bonds_free_to_break_or_stay": ["F142–Ga118"]}, "outcome": "4 saddles were found on the path. The step's largest rise is from intermediate 4 to the products apart.", "values": [{"quantity": "barrier, for a later part of the step", "definition": "The energy of saddle 4 less that of intermediate 4. It's the path's largest rise from a minimum to a later saddle.", "eV": {"r²SCAN+rVV10": 0.92, "HSE06-D3(BJ)": 0.92, "rev-vdW-DF2": 0.85, "RPBE": 0.77, "ωB97M-V": 0.96}, "agreement": "The slab's 4 methods with dispersion span 0.11 eV, or 12% of r²SCAN+rVV10's value.", "zero_point_term_to_add_eV": {"r²SCAN+rVV10": -0.02}}, {"quantity": "saddle's energy from the gas, for a later part of the step", "definition": "The energy of saddle 3 less that of the reactants apart. It's negative where the saddle lies below the gas's level.", "eV": {"r²SCAN+rVV10": -3.19, "HSE06-D3(BJ)": -3.44, "rev-vdW-DF2": -2.47, "RPBE": -0.78, "ωB97M-V": -3.13}, "agreement": "The slab's 4 methods with dispersion agree on the sign, and span 0.97 eV, or 30% of r²SCAN+rVV10's value. RPBE, without dispersion, has the same sign as r²SCAN+rVV10."}, {"quantity": "reverse barrier, for a part of the step", "definition": "The energy of saddle 3 less that of intermediate 4. It's the largest such rise on the way back from the path's end.", "eV": {"r²SCAN+rVV10": 1.47, "HSE06-D3(BJ)": 1.58, "rev-vdW-DF2": 1.35, "RPBE": 1.22, "ωB97M-V": 1.45}, "agreement": "The slab's 4 methods with dispersion span 0.23 eV, or 16% of r²SCAN+rVV10's value.", "zero_point_term_to_add_eV": {"r²SCAN+rVV10": -0.03}}, {"quantity": "largest rise", "definition": "Each method's own largest rise from one state to a later one, between the reactants and the products, among the states that it calculated. In r²SCAN+rVV10 it's from intermediate 4 to the products apart.", "eV": {"r²SCAN+rVV10": 2.9, "HSE06-D3(BJ)": 3.0, "rev-vdW-DF2": 2.26, "RPBE": 0.89, "ωB97M-V": 2.79}, "agreement": "The slab's 4 methods with dispersion span 0.74 eV, or 26% of r²SCAN+rVV10's value."}, {"quantity": "reaction energy", "definition": "The energy of the products apart less that of the reactants apart. It's negative where the step releases energy. The surface after was relaxed from this path's end, and may not be in its lowest form.", "eV": {"r²SCAN+rVV10": -1.76, "HSE06-D3(BJ)": -2.02, "rev-vdW-DF2": -1.57, "RPBE": -1.11, "ωB97M-V": -1.79}, "agreement": "The slab's 4 methods with dispersion agree on the sign, and span 0.45 eV, or 26% of r²SCAN+rVV10's value. RPBE, without dispersion, has the same sign as r²SCAN+rVV10."}, {"quantity": "reaction energy before anything leaves", "definition": "The energy of the path's end less that of the reactants apart.", "eV": {"r²SCAN+rVV10": -3.86, "HSE06-D3(BJ)": -4.25, "rev-vdW-DF2": -3.09, "RPBE": -1.39, "ωB97M-V": -3.74}, "agreement": "The slab's 4 methods with dispersion agree on the sign, and span 1.16 eV, or 30% of r²SCAN+rVV10's value. RPBE, without dispersion, has the same sign as r²SCAN+rVV10."}, {"quantity": "desorption energy of what leaves", "definition": "The energy of the products apart less that of the path's end. It includes the surface's relaxation afterwards, and no barrier to it was searched for.", "eV": {"r²SCAN+rVV10": 2.1, "HSE06-D3(BJ)": 2.22, "rev-vdW-DF2": 1.52, "RPBE": 0.28, "ωB97M-V": 1.95}, "agreement": "The slab's 4 methods with dispersion agree on the sign, and span 0.70 eV, or 33% of r²SCAN+rVV10's value. RPBE, without dispersion, has the same sign as r²SCAN+rVV10."}, {"quantity": "reaction energy once the surface has settled", "definition": "The same equation's energy, with the surface after in the lowest form that a separate search found for the ligand on that atom. It was relaxed by DFT, at a cutoff of 570 eV throughout, and no path to it was calculated. This record's doubts don't cover that form. In that form, 4 of the surface's own F have gone to new sites, and that state's energy includes this, on which the methods can differ much.", "eV": {"r²SCAN+rVV10": -1.87, "rev-vdW-DF2": -1.66, "RPBE": -1.13, "HSE06-D3(BJ)": -2.09, "ωB97M-V": -1.9}, "agreement": "The slab's 4 methods with dispersion agree on the sign, and span 0.43 eV, or 23% of r²SCAN+rVV10's value. RPBE, without dispersion, has the same sign as r²SCAN+rVV10."}], "rate_constants": {"about": "log₁₀ of rates in s⁻¹ over one saddle at one site, by harmonic transition-state theory. Each takes its method's energies, and r²SCAN+rVV10's quantum vibrations of the atoms that the zero-point terms cover, with those under 50 cm⁻¹ raised to that. The spread is that of the methods with dispersion. It isn't the whole error, since tunnelling, other paths, anharmonic motion and the other atoms' entropy are left out. None is given where a barrier is too low for the theory, or from a molecule that the method binds by under 3kT. They haven't been checked against measurements, and aren't rates of growth or etching.", "tables": [{"of": "From intermediate 4 over saddle 4. That saddle is only a later part's, and an earlier one may lie higher. The products lie above this saddle, so the whole step can be far slower.", "rates": [{"celsius": 150, "log10_per_second": {"r²SCAN+rVV10": 1.8, "HSE06-D3(BJ)": 1.8, "rev-vdW-DF2": 2.6, "RPBE": 3.6, "ωB97M-V": 1.4}, "spread_in_decades": 1.2}, {"celsius": 250, "log10_per_second": {"r²SCAN+rVV10": 3.9, "HSE06-D3(BJ)": 3.9, "rev-vdW-DF2": 4.5, "RPBE": 5.3, "ωB97M-V": 3.5}, "spread_in_decades": 1.0}, {"celsius": 350, "log10_per_second": {"r²SCAN+rVV10": 5.3, "HSE06-D3(BJ)": 5.3, "rev-vdW-DF2": 5.8, "RPBE": 6.5, "ωB97M-V": 5.0}, "spread_in_decades": 0.8}]}]}, "notes": ["Where two minima follow each other on the path, the saddle between them wasn't located. They can differ in conformation or in bonding.", "The potential also found a route to the products apart with no saddle, whose top it puts at -1.9 eV, so the gas may be able to leave without crossing this one."], "states": {"about": "All of these are r²SCAN+rVV10's, unless a key names another method. An atom's number is its place in the cell, and a bonded neighbour is any atom within about 1.3 times the sum of the covalent radii, which at a saddle can be a mere contact. Energies count from the surface before the step, with any arriving gas far away. An imaginary wavenumber is from DFT's curvature along a direction that the optimiser's model gave, so its size is a lower limit. Stiff vibrations are the harmonic ones above 1300 cm⁻¹, of the atoms around the reacting bonds alone. A slab's gap and edges are those of the whole thin slab at its k-points, surface states and underside included, so they aren't the material's own. Where a molecule has no bound empty level, its LUMO is a state of its box. The dipole is the whole cell's, and is positive where its positive end is on top.", "in_order": [{"state": "the surface before the step", "is": "a minimum", "lengths_Å": {"F142–Ga118": 1.76}, "bonded_neighbours_Å": {"Ga118": "F142 1.76, N102 1.95, N98 1.95, N108 1.96", "Ga127": "N107 1.98, N111 1.98, N100 1.99, F144 2.08, F147 2.12, F151 2.23", "F142": "Ga118 1.76"}, "bader_charges_e": {"Ga118": 1.79, "Ga127": 1.9, "F142": -0.75}, "gap_eV": {"r²SCAN+rVV10": 2.46, "HSE06-D3(BJ)": 3.31}, "band_edges_from_the_vacuum_eV": {"r²SCAN+rVV10": {"highest_filled": -8.17, "lowest_empty": -5.71}, "HSE06-D3(BJ)": {"highest_filled": -8.77, "lowest_empty": -5.46}}, "dipole_e_Å": -3.0}, {"state": "the arriving gas", "is": "a molecule of SnC₁₀H₁₄O₄", "lengths_Å": {"Sn153–O168": 2.26, "Sn153–O174": 2.15}, "stiff_vibrations_per_cm": [1401, 1563], "bonded_neighbours_Å": {"Sn153": "O160 2.15, O174 2.15, O154 2.26, O168 2.26", "O168": "C169 1.26, Sn153 2.26", "O174": "C172 1.28, Sn153 2.15"}, "bader_charges_e": {"Sn153": 1.45, "O168": -1.24, "O174": -1.25}, "homo_lumo_gap_eV": {"r²SCAN+rVV10": 3.75, "HSE06-D3(BJ)": 4.62}}, {"state": "the path's start", "is": "a minimum", "energy_eV": -3.23, "lengths_Å": {"O168–Ga127": 1.89, "Sn153–F142": 3.15, "Sn153–O168": 3.06, "Sn153–O174": 2.07, "F142–Ga118": 1.77}, "stiff_vibrations_per_cm": [1352, 1511], "bonded_neighbours_Å": {"Ga118": "F142 1.77, N98 1.93, N102 1.96, N108 1.96", "Ga127": "O168 1.89, N107 1.96, N111 1.96, N100 1.97", "F142": "Ga118 1.77", "Sn153": "O154 2.02, O174 2.07, O160 2.09, F146 2.42, Ga116 2.61", "O168": "C169 1.31, Ga127 1.89", "O174": "C172 1.27, Sn153 2.07"}, "bader_charges_e": {"Ga118": 1.79, "Ga127": 1.81, "F142": -0.75, "Sn153": 1.79, "O168": -1.26, "O174": -1.23, "sum over the atoms from the gas": 0.69}, "gap_eV": {"r²SCAN+rVV10": 1.91, "HSE06-D3(BJ)": 2.57}, "dipole_e_Å": -1.91, "other_bonds_since_the_reactants": "Ga116–Sn153, Ga121–F144 and F146–Sn153 formed, and Ga116–F146, Ga117–F141, Ga121–F145, Ga122–F150, Ga127–F144 and Ga127–F147 parted"}, {"state": "saddle 1", "is": "a saddle", "energy_eV": -3.22, "lengths_Å": {"O168–Ga127": 1.89, "Sn153–F142": 3.18, "Sn153–O168": 3.07, "Sn153–O174": 2.07, "F142–Ga118": 1.77}, "angles_deg": {"Sn153–O168–Ga127": 122, "O168–Sn153–F142": 98, "O174–Sn153–F142": 63, "Ga118–F142–Sn153": 111}, "imaginary_wavenumber_per_cm": 61, "stiff_vibrations_per_cm": [1351, 1511], "bonded_neighbours_Å": {"Ga118": "F142 1.77, N98 1.93, N102 1.96, N108 1.96", "Ga127": "O168 1.89, N111 1.96, N107 1.97, N100 1.98", "F142": "Ga118 1.77", "Sn153": "O154 2.02, O174 2.07, O160 2.09, F146 2.41, F152 2.59, Ga116 2.60", "O168": "C169 1.31, Ga127 1.89", "O174": "C172 1.27, Sn153 2.07"}, "bader_charges_e": {"Ga118": 1.79, "Ga127": 1.81, "F142": -0.74, "Sn153": 1.8, "O168": -1.26, "O174": -1.23}, "gap_eV": {"r²SCAN+rVV10": 1.88, "HSE06-D3(BJ)": 2.54}, "dipole_e_Å": -1.94, "other_bonds_since_the_reactants": "Ga116–Sn153, Ga121–F144, F146–Sn153 and F152–Sn153 formed, and Ga116–F146, Ga117–F141, Ga121–F145, Ga122–F150, Ga127–F144 and Ga127–F147 parted"}, {"state": "intermediate 1", "is": "a minimum", "energy_eV": -3.33, "lengths_Å": {"O168–Ga127": 1.88, "Sn153–F142": 3.23, "Sn153–O168": 3.09, "Sn153–O174": 2.06, "F142–Ga118": 1.76}, "stiff_vibrations_per_cm": [1332, 1509], "bonded_neighbours_Å": {"Ga118": "F142 1.76, N98 1.93, N102 1.96, N108 1.96", "Ga127": "O168 1.88, N107 1.95, N111 1.96, N100 1.99", "F142": "Ga118 1.76", "Sn153": "O154 2.02, O174 2.06, O160 2.09, F146 2.37, F152 2.58, Ga116 2.60", "O168": "C169 1.32, Ga127 1.88", "O174": "C172 1.27, Sn153 2.06"}, "bader_charges_e": {"Ga118": 1.8, "Ga127": 1.8, "F142": -0.74, "Sn153": 1.81, "O168": -1.27, "O174": -1.23}, "gap_eV": {"r²SCAN+rVV10": 1.86, "HSE06-D3(BJ)": 2.51}, "dipole_e_Å": -2.04, "other_bonds_since_the_reactants": "Ga116–Sn153, Ga121–F144, F146–Sn153 and F152–Sn153 formed, and Ga116–F146, Ga117–F141, Ga120–F144, Ga121–F145, Ga122–F150, Ga127–F144 and Ga127–F147 parted"}, {"state": "saddle 2", "is": "a saddle", "energy_eV": -3.31, "lengths_Å": {"O168–Ga127": 1.88, "Sn153–F142": 3.22, "Sn153–O168": 3.14, "Sn153–O174": 2.06, "F142–Ga118": 1.76}, "angles_deg": {"Sn153–O168–Ga127": 120, "O168–Sn153–F142": 98, "O174–Sn153–F142": 61, "Ga118–F142–Sn153": 113}, "imaginary_wavenumber_per_cm": 53, "stiff_vibrations_per_cm": [1324, 1503], "bonded_neighbours_Å": {"Ga118": "F142 1.76, N98 1.93, N102 1.97, N108 1.97", "Ga127": "O168 1.88, N111 1.95, N107 1.96, N100 1.98", "F142": "Ga118 1.76", "Sn153": "O154 2.02, O174 2.06, O160 2.09, F146 2.37, F152 2.53, Ga116 2.59", "O168": "C169 1.32, Ga127 1.88", "O174": "C172 1.27, Sn153 2.06"}, "bader_charges_e": {"Ga118": 1.8, "Ga127": 1.79, "F142": -0.74, "Sn153": 1.82, "O168": -1.27, "O174": -1.23}, "gap_eV": {"r²SCAN+rVV10": 1.79, "HSE06-D3(BJ)": 2.43}, "dipole_e_Å": -2.08, "other_bonds_since_the_reactants": "Ga116–Sn153, Ga121–F144, F146–Sn153 and F152–Sn153 formed, and Ga116–F146, Ga117–F141, Ga120–F144, Ga121–F145, Ga122–F150, Ga127–F144, Ga127–F147 and Ga127–F151 parted"}, {"state": "intermediate 2", "is": "a minimum", "energy_eV": -3.99, "lengths_Å": {"O168–Ga127": 1.88, "Sn153–F142": 2.89, "Sn153–O168": 3.18, "Sn153–O174": 2.06, "F142–Ga118": 1.79}, "stiff_vibrations_per_cm": [1340, 1514], "bonded_neighbours_Å": {"Ga118": "F142 1.79, N108 1.94, N98 1.94, N102 1.97", "Ga127": "O168 1.88, N107 1.94, N111 1.95, N100 1.95", "F142": "Ga118 1.79", "Sn153": "O154 2.01, O174 2.06, F152 2.26, F146 2.42, Ga116 2.57", "O168": "C169 1.31, Ga127 1.88", "O174": "C172 1.27, Sn153 2.06"}, "bader_charges_e": {"Ga118": 1.82, "Ga127": 1.75, "F142": -0.75, "Sn153": 1.75, "O168": -1.26, "O174": -1.25}, "gap_eV": {"r²SCAN+rVV10": 2.14, "HSE06-D3(BJ)": 2.79}, "dipole_e_Å": -1.73, "other_bonds_since_the_reactants": "Ga116–Sn153, Ga120–O160, Ga121–F144, Ga124–F149, Ga124–F151, F146–Sn153 and F152–Sn153 formed, and Ga116–F146, Ga117–F141, Ga120–F144, Ga121–F145, Ga122–F150, Ga124–F148, Ga127–F144, Ga127–F147 and 2 more parted"}, {"state": "intermediate 3", "is": "a minimum", "energy_eV": -3.99, "lengths_Å": {"O168–Ga127": 1.88, "Sn153–F142": 2.88, "Sn153–O168": 3.18, "Sn153–O174": 2.06, "F142–Ga118": 1.79}, "other_bonds_since_the_reactants": "Ga116–Sn153, Ga120–O160, Ga121–F144, Ga124–F149, Ga124–F151, F146–Sn153 and F152–Sn153 formed, and Ga116–F146, Ga117–F141, Ga120–F144, Ga121–F145, Ga122–F150, Ga124–F148, Ga127–F144, Ga127–F147 and 2 more parted"}, {"state": "saddle 3", "is": "a saddle", "energy_eV": -3.19, "lengths_Å": {"O168–Ga127": 1.89, "Sn153–F142": 2.31, "Sn153–O168": 3.15, "Sn153–O174": 2.08, "F142–Ga118": 1.83}, "angles_deg": {"Sn153–O168–Ga127": 120, "O168–Sn153–F142": 116, "O174–Sn153–F142": 73, "Ga118–F142–Sn153": 117}, "imaginary_wavenumber_per_cm": 36, "stiff_vibrations_per_cm": [1333, 1493], "bonded_neighbours_Å": {"Ga118": "F142 1.83, N98 1.91, N102 1.96, N108 1.96", "Ga127": "O168 1.89, N100 1.94, N111 1.94, N107 1.94", "F142": "Ga118 1.83, Sn153 2.31", "Sn153": "O154 2.02, O174 2.08, O160 2.11, F142 2.31, Ga116 2.60", "O168": "C169 1.31, Ga127 1.89", "O174": "C172 1.28, Sn153 2.08"}, "bader_charges_e": {"Ga118": 1.78, "Ga127": 1.78, "F142": -0.76, "Sn153": 1.8, "O168": -1.27, "O174": -1.25}, "gap_eV": {"r²SCAN+rVV10": 2.11, "HSE06-D3(BJ)": 2.78}, "dipole_e_Å": -1.87, "other_bonds_since_the_reactants": "Ga116–Sn153 and Ga121–F144 formed, and Ga116–F146, Ga117–F141, Ga121–F145, Ga122–F150, Ga127–F144, Ga127–F147 and Ga127–F151 parted"}, {"state": "intermediate 4", "is": "a minimum", "energy_eV": -4.66, "lengths_Å": {"O168–Ga127": 1.88, "Sn153–F142": 2.97, "Sn153–O168": 3.42, "Sn153–O174": 4.15, "F142–Ga118": 1.79}, "stiff_vibrations_per_cm": [1376, 1528], "bonded_neighbours_Å": {"Ga118": "F142 1.79, N98 1.93, N108 1.94, N102 1.95", "Ga127": "O168 1.88, N111 1.93, N107 1.94, N100 1.95", "F142": "Ga118 1.79", "Sn153": "O154 2.00, O160 2.13, F146 2.16, F152 2.22, Ga116 2.67", "O168": "C169 1.29, Ga127 1.88", "O174": "C172 1.28, Ga123 1.86"}, "bader_charges_e": {"Ga118": 1.8, "Ga127": 1.79, "F142": -0.76, "Sn153": 1.69, "O168": -1.28, "O174": -1.27}, "gap_eV": {"r²SCAN+rVV10": 2.41, "HSE06-D3(BJ)": 3.07}, "dipole_e_Å": -1.75, "other_bonds_since_the_reactants": "Ga116–Sn153, Ga117–F147, Ga121–F144, Ga123–O174, F146–Sn153 and F152–Sn153 formed, and Ga116–F146, Ga117–F141, Ga117–F148, Ga121–F145, Ga122–F150, Ga123–F147, Ga127–F144, Ga127–F147 and 1 more parted"}, {"state": "saddle 4", "is": "a saddle", "energy_eV": -3.74, "lengths_Å": {"O168–Ga127": 1.88, "Sn153–F142": 1.99, "Sn153–O168": 3.52, "Sn153–O174": 4.01, "F142–Ga118": 3.09}, "angles_deg": {"Sn153–O168–Ga127": 120, "O168–Sn153–F142": 84, "O174–Sn153–F142": 41, "Ga118–F142–Sn153": 103}, "imaginary_wavenumber_per_cm": 74, "stiff_vibrations_per_cm": [1337, 1504], "bonded_neighbours_Å": {"Ga118": "N98 1.89, N102 1.89, N108 1.89", "Ga127": "O168 1.88, N111 1.94, N100 1.94, N107 1.95", "F142": "Sn153 1.99", "Sn153": "F142 1.99, F152 2.21, F146 2.36, O154 2.01, O160 2.13, Ga116 2.59", "O168": "C169 1.30, Ga127 1.88", "O174": "C172 1.29, Ga123 1.85"}, "bader_charges_e": {"Ga118": 1.66, "Ga127": 1.79, "F142": -0.76, "Sn153": 1.93, "O168": -1.28, "O174": -1.27}, "gap_eV": {"r²SCAN+rVV10": 1.94, "HSE06-D3(BJ)": 2.58}, "dipole_e_Å": -2.15, "other_bonds_since_the_reactants": "Ga116–Sn153, Ga117–F147, Ga121–F144, Ga123–O174, F146–Sn153 and F152–Sn153 formed, and Ga116–F146, Ga117–F141, Ga117–F148, Ga121–F145, Ga122–F150, Ga123–F147, Ga127–F144, Ga127–F147 and 1 more parted"}, {"state": "the path's end", "is": "a minimum", "energy_eV": -3.86, "lengths_Å": {"O168–Ga127": 1.87, "Sn153–F142": 1.94, "Sn153–O168": 3.51, "Sn153–O174": 3.99, "F142–Ga118": 4.28}, "stiff_vibrations_per_cm": [1315, 1484], "bonded_neighbours_Å": {"Ga118": "N98 1.87, N108 1.88, N102 1.88", "Ga127": "O168 1.87, N111 1.94, N100 1.95, N107 1.96", "F142": "Sn153 1.94", "Sn153": "F142 1.94, F152 2.28, F146 2.36, O154 2.03, O160 2.09, Ga116 2.64", "O168": "C169 1.31, Ga127 1.87", "O174": "C172 1.30, Ga123 1.86"}, "bader_charges_e": {"Ga118": 1.64, "Ga127": 1.79, "F142": -0.74, "Sn153": 1.94, "O168": -1.28, "O174": -1.27}, "gap_eV": {"r²SCAN+rVV10": 1.68, "HSE06-D3(BJ)": 2.31}, "dipole_e_Å": -2.4, "other_bonds_since_the_reactants": "Ga116–Sn153, Ga117–F147, Ga121–F144, Ga123–O174, F146–Sn153 and F152–Sn153 formed, and Ga116–F146, Ga117–F141, Ga117–F148, Ga121–F145, Ga122–F150, Ga123–F147, Ga127–F144, Ga127–F147 and 1 more parted"}, {"state": "the surface after the step", "is": "a minimum", "lengths_Å": {"O168–Ga127": 1.9}, "stiff_vibrations_per_cm": [1317, 1487], "bonded_neighbours_Å": {"Ga118": "N108 1.91, N102 1.91, N98 1.96, F152 2.06", "Ga127": "O168 1.90, N100 1.92, N111 1.94, N107 1.94", "O168": "C169 1.31, Ga127 1.90", "O174": "C172 1.30, Ga123 1.88"}, "bader_charges_e": {"Ga118": 1.74, "Ga127": 1.78, "O168": -1.28, "O174": -1.27}, "gap_eV": {"r²SCAN+rVV10": 2.19, "HSE06-D3(BJ)": 2.9}, "band_edges_from_the_vacuum_eV": {"r²SCAN+rVV10": {"highest_filled": -7.2, "lowest_empty": -5.02}, "HSE06-D3(BJ)": {"highest_filled": -7.71, "lowest_empty": -4.81}}, "dipole_e_Å": -2.5, "other_bonds_since_the_reactants": "Ga117–F147, Ga118–F152, Ga121–F144, Ga122–F145, Ga123–O174 and Ga128–F145 formed, and Ga117–F141, Ga117–F148, Ga121–F145, Ga122–F150, Ga123–F147, Ga127–F144, Ga127–F147 and Ga127–F151 parted"}, {"state": "the leaving gas", "is": "a molecule of SnC₅H₇O₂F", "lengths_Å": {"Sn153–F142": 1.96}, "bonded_neighbours_Å": {"F142": "Sn153 1.96", "Sn153": "F142 1.96, O154 2.13, O160 2.13"}, "bader_charges_e": {"F142": -0.76, "Sn153": 1.44}, "homo_lumo_gap_eV": {"r²SCAN+rVV10": 3.84, "HSE06-D3(BJ)": 4.66}}]}, "structures": {"about": "Positions in Å of the reacting groups and the atoms that hold them, with the vacuum along +z. The minima and saddles are r²SCAN+rVV10's. The slab is periodic in its plane, so two bonded atoms may be printed a cell apart.", "the path's start": "N98 7.92 4.62 14.74; N100 4.75 10.08 14.76; N102 6.32 7.34 14.74; N107 3.10 7.33 14.83; N108 9.57 7.30 14.79; N111 1.64 10.12 14.74; Ga116 6.37 9.17 15.36; Ga118 7.92 6.43 15.40; Ga123 4.73 6.40 15.40; Ga127 3.18 9.17 15.51; F142 7.89 6.67 17.15; F146 7.78 11.58 17.10; F152 9.26 9.18 17.12; Sn153 6.80 9.53 17.91; O154 8.08 10.01 19.40; C155 8.18 11.21 19.89; C156 9.52 11.52 20.44; C157 7.16 12.15 19.92; C158 5.89 12.01 19.36; C159 4.84 13.04 19.58; O160 5.51 10.99 18.66; H161 9.91 10.66 20.99; H162 9.52 12.41 21.06; H163 10.18 11.68 19.58; H164 7.38 13.10 20.39; H165 4.33 13.28 18.65; H166 5.25 13.95 20.01; H167 4.09 12.62 20.27; O168 3.85 9.05 17.27; C169 3.30 9.01 18.46; C170 2.16 9.92 18.78; C171 3.79 8.19 19.45; C172 5.03 7.52 19.53; C173 5.13 6.22 20.26; O174 6.14 7.96 19.08; H175 1.47 10.05 17.95; H176 2.59 10.89 19.00; H177 1.61 9.56 19.65; H178 3.12 8.00 20.28; H179 5.18 5.45 19.48; H180 4.26 6.03 20.88; H181 6.05 6.17 20.84", "saddle 1": "N98 7.92 4.62 14.74; N100 4.75 10.09 14.77; N102 6.32 7.35 14.74; N107 3.11 7.34 14.82; N108 9.57 7.30 14.79; N111 1.63 10.11 14.73; Ga116 6.37 9.17 15.37; Ga118 7.92 6.43 15.40; Ga123 4.73 6.40 15.39; Ga127 3.16 9.17 15.52; F142 7.89 6.66 17.15; F146 7.78 11.60 17.10; F152 9.24 9.18 17.12; Sn153 6.81 9.55 17.91; O154 8.07 10.05 19.40; C155 8.15 11.25 19.89; C156 9.49 11.58 20.45; C157 7.12 12.18 19.91; C158 5.85 12.02 19.35; C159 4.79 13.04 19.56; O160 5.49 11.00 18.64; H161 9.89 10.73 21.00; H162 9.48 12.47 21.07; H163 10.16 11.75 19.59; H164 7.33 13.13 20.39; H165 4.31 13.29 18.62; H166 5.18 13.94 20.02; H167 4.03 12.61 20.22; O168 3.85 9.06 17.28; C169 3.30 8.96 18.46; C170 2.11 9.81 18.80; C171 3.82 8.14 19.44; C172 5.07 7.50 19.52; C173 5.20 6.20 20.22; O174 6.17 7.97 19.08; H175 1.44 9.97 17.97; H176 2.50 10.79 19.09; H177 1.56 9.38 19.64; H178 3.14 7.91 20.25; H179 5.27 5.44 19.43; H180 4.33 5.97 20.84; H181 6.12 6.15 20.80", "saddle 2": "N98 7.93 4.60 14.74; N100 4.76 10.08 14.77; N102 6.33 7.34 14.74; N107 3.09 7.34 14.85; N108 9.58 7.29 14.80; N111 1.63 10.13 14.74; Ga116 6.38 9.16 15.38; Ga118 7.93 6.41 15.41; Ga123 4.73 6.41 15.40; Ga127 3.15 9.19 15.52; F142 7.86 6.69 17.15; F146 7.78 11.64 17.07; F152 9.19 9.20 17.13; Sn153 6.82 9.65 17.89; O154 8.06 10.19 19.39; C155 8.11 11.40 19.86; C156 9.44 11.76 20.41; C157 7.06 12.31 19.86; C158 5.81 12.13 19.28; C159 4.72 13.12 19.50; O160 5.48 11.10 18.56; H161 9.86 10.92 20.97; H162 9.41 12.66 21.02; H163 10.10 11.94 19.56; H164 7.24 13.26 20.34; H165 4.14 13.28 18.59; H166 5.10 14.07 19.85; H167 4.03 12.71 20.25; O168 3.77 9.23 17.29; C169 3.28 9.05 18.51; C170 2.13 9.88 18.96; C171 3.84 8.17 19.41; C172 5.11 7.55 19.47; C173 5.26 6.24 20.14; O174 6.20 8.06 19.06; H175 1.32 9.93 18.24; H176 2.50 10.90 19.07; H177 1.76 9.53 19.92; H178 3.19 7.91 20.23; H179 5.43 5.51 19.34; H180 4.37 5.95 20.69; H181 6.14 6.23 20.78", "saddle 3": "N98 7.93 4.62 14.73; N100 4.79 10.09 14.75; N102 6.27 7.28 14.79; N107 3.09 7.38 14.72; N108 9.60 7.31 14.81; N111 1.63 10.12 14.79; Ga116 6.37 9.16 15.37; Ga118 7.94 6.43 15.35; Ga123 4.61 6.35 15.36; Ga127 3.21 9.19 15.43; F142 7.94 6.76 17.15; F146 7.50 11.52 17.07; F152 9.28 9.20 17.12; Sn153 6.84 8.66 17.88; O154 8.12 8.43 19.43; C155 8.66 9.50 19.96; C156 10.05 9.30 20.43; C157 8.02 10.72 20.09; C158 6.70 10.99 19.68; C159 6.11 12.33 19.88; O160 5.94 10.13 19.09; H161 10.14 8.34 20.95; H162 10.40 10.11 21.06; H163 10.69 9.24 19.54; H164 8.57 11.53 20.53; H165 6.24 12.90 18.95; H166 6.60 12.88 20.69; H167 5.04 12.26 20.06; O168 3.78 8.81 17.19; C169 3.24 8.77 18.38; C170 2.25 9.81 18.76; C171 3.59 7.79 19.29; C172 4.62 6.84 19.13; C173 4.53 5.50 19.78; O174 5.67 7.03 18.43; H175 1.46 9.91 18.02; H176 2.78 10.76 18.83; H177 1.79 9.58 19.72; H178 2.95 7.67 20.15; H179 4.30 4.79 18.98; H180 3.73 5.46 20.52; H181 5.49 5.22 20.20", "saddle 4": "N98 7.94 4.62 14.78; N100 4.77 10.08 14.72; N102 6.33 7.37 14.75; N107 3.17 7.31 14.70; N108 9.52 7.35 14.73; N111 1.63 10.06 14.75; Ga116 6.37 9.22 15.42; Ga118 7.92 6.46 15.19; Ga123 4.74 6.43 15.41; Ga127 3.21 9.14 15.39; F142 7.52 7.47 18.08; F146 7.80 11.60 17.12; F152 9.31 9.27 17.07; Sn153 7.25 9.42 17.85; O154 8.35 9.92 19.46; C155 8.30 11.09 20.02; C156 9.60 11.52 20.61; C157 7.18 11.90 20.06; C158 5.95 11.61 19.47; C159 4.85 12.61 19.52; O160 5.70 10.52 18.82; H161 10.04 10.70 21.17; H162 9.50 12.40 21.23; H163 10.28 11.74 19.77; H164 7.28 12.86 20.54; H165 5.02 13.34 18.72; H166 4.85 13.16 20.46; H167 3.89 12.14 19.34; O168 3.96 8.50 16.99; C169 3.64 8.27 18.23; C170 2.64 9.14 18.88; C171 4.25 7.23 18.92; C172 5.02 6.19 18.38; C173 5.58 5.15 19.27; O174 5.27 6.01 17.13; H175 1.65 8.86 18.50; H176 2.81 10.18 18.61; H177 2.65 9.02 19.96; H178 4.05 7.17 19.97; H179 5.12 4.19 19.00; H180 5.40 5.37 20.32; H181 6.64 5.05 19.08", "the path's end": "N98 7.93 4.60 14.75; N100 4.78 10.08 14.74; N102 6.34 7.39 14.76; N107 3.18 7.30 14.71; N108 9.53 7.35 14.72; N111 1.62 10.06 14.76; Ga116 6.38 9.22 15.48; Ga118 7.93 6.44 15.10; Ga123 4.75 6.43 15.42; Ga127 3.21 9.14 15.40; F142 7.07 7.99 19.00; F146 7.81 11.70 17.07; F152 9.17 9.08 17.10; Sn153 7.13 9.63 17.98; O154 8.41 10.44 19.33; C155 8.31 11.63 19.81; C156 9.60 12.22 20.25; C157 7.12 12.36 19.89; C158 5.88 11.96 19.41; C159 4.70 12.86 19.54; O160 5.64 10.84 18.79; H161 10.21 11.46 20.74; H162 9.46 13.08 20.90; H163 10.13 12.53 19.35; H164 7.18 13.35 20.33; H165 4.56 13.40 18.60; H166 4.84 13.61 20.32; H167 3.80 12.28 19.73; O168 3.93 8.54 17.02; C169 3.56 8.25 18.24; C170 2.57 9.13 18.89; C171 4.12 7.17 18.90; C172 5.00 6.23 18.38; C173 5.59 5.20 19.28; O174 5.38 6.15 17.15; H175 1.59 8.95 18.44; H176 2.82 10.18 18.70; H177 2.51 8.94 19.96; H178 3.86 7.06 19.94; H179 5.18 4.23 18.99; H180 5.38 5.41 20.32; H181 6.66 5.14 19.11"}, "notes_on_the_results": {"doubts": ["At the path's start Sn153–O168 parted already. No saddle was located for that, and one may lie higher.", "By the surface after the step, Ga122–F145 formed, and Ga122–F150 parted too. The equation doesn't show that, and the energies include it.", "In intermediate 4 the ligand has already passed, and Sn153 has bonded to F146 in place of F142. The path then goes on to the named atom, and any saddle on that stretch may not be needed.", "At the path's start Ga127 has already lost F144 and F147. That opening's saddle wasn't sought, and may be the higher one.", "At saddle 3 none of the step's own bonds is clearly forming or breaking: each is either well beyond a bond's length or little changed by the unstable mode, in which F147 moves most. So it's either a very loose saddle or that of another motion on the way, such as a group's turning. Values that rest on it are this path's, and a better path may lie lower."]}, "run_times": ["search for a molecule's low forms with the learned potential OrbMol-v2, 2 runs (16 to 29 atoms): 108 to 932 s each on 8 vCPUs (AMD EPYC).", "search for the step's paths with the learned potential PET-MAD and D3(BJ), 2 runs (181 atoms): 10,112 to 22,134 s each on 16 vCPUs (AMD EPYC, Intel Xeon).", "r²SCAN+rVV10 relaxation, with the learned potential PET-MAD choosing the steps, 17 runs (152 to 181 atoms): 86 to 463 s each on 16 vCPUs (AMD EPYC, AMD EPYC 9755, Intel Xeon, Intel Xeon 6975P-C, Intel Xeon Platinum 8488C).", "r²SCAN+rVV10 single point, with a search for lower electronic states, 27 runs (152 to 181 atoms): 97 to 359 s each on 16 vCPUs (AMD EPYC, AMD EPYC 9755, Intel Xeon, Intel Xeon 6975P-C, Intel Xeon Platinum 8259CL, Intel Xeon Platinum 8375C, Intel Xeon Platinum 8488C).", "r²SCAN+rVV10 relaxation of a molecule in the DFT code, with the learned potential PET-MAD choosing the steps, 2 runs (29 atoms): 73 to 370 s each on 16 vCPUs (AMD EPYC).", "r²SCAN+rVV10 single point of a molecule in the DFT code, with a search for lower electronic states, 2 runs (29 atoms): 47 s each on 16 vCPUs (AMD EPYC).", "r²SCAN+rVV10 search for saddles and their ends in the DFT code, with the learned potential PET-MAD choosing the steps, 4 runs (181 atoms): 934 to 14,983 s each on 16 vCPUs (AMD EPYC, Intel Xeon 6975P-C).", "search for the lowest product with the learned potential PET-MAD and D3(BJ) (181 atoms): 814 s on 16 vCPUs (AMD EPYC).", "r²SCAN+rVV10 relaxation of a molecule in the DFT code, with the learned potential PET-MAD choosing the steps, 3 runs (16 atoms): 44 to 56 s each on 8 vCPUs (AMD EPYC, AMD EPYC 9755).", "r²SCAN+rVV10 single point of a molecule in the DFT code, with a search for lower electronic states, 4 runs (16 atoms): 46 to 68 s each on 8 vCPUs (AMD EPYC, AMD EPYC 9755).", "rev-vdW-DF2 single point of a molecule in the DFT code, with a search for lower electronic states, 2 runs (29 atoms): 32 to 41 s each on 16 vCPUs (AMD EPYC).", "RPBE single point of a molecule in the DFT code, with a search for lower electronic states, 2 runs (29 atoms): 17 to 22 s each on 16 vCPUs (AMD EPYC, Intel Xeon).", "HSE06-D3(BJ) single point of a molecule in the DFT code, with a search for lower electronic states, 4 runs (16 to 29 atoms): 10 to 19 s each on one H200.", "ωB97M-V single point of a molecule in the DFT code, with a search for lower electronic states, 2 runs (16 to 29 atoms): 19 to 26 s each on one H100.", "rev-vdW-DF2 single point of a molecule in the DFT code, with a search for lower electronic states, 2 runs (16 atoms): 34 to 44 s each on 8 vCPUs (AMD EPYC).", "RPBE single point of a molecule in the DFT code, with a search for lower electronic states, 2 runs (16 atoms): 20 to 27 s each on 8 vCPUs (AMD EPYC).", "rev-vdW-DF2 single point, with a search for lower electronic states, 3 runs (152 to 165 atoms): 78 to 170 s each on 16 vCPUs (AMD EPYC, Intel Xeon, Intel Xeon Platinum 8488C).", "RPBE single point, with a search for lower electronic states, 3 runs (152 to 165 atoms): 84 to 164 s each on 16 vCPUs (AMD EPYC, AMD EPYC 9755, Intel Xeon).", "HSE06-D3(BJ) single point, with a search for lower electronic states, 2 runs (152 to 165 atoms): 371 to 881 s each on 16 vCPUs (AMD EPYC, Intel Xeon).", "ωB97M-V single point, with a search for lower electronic states, 2 runs (152 to 165 atoms): 1,435 to 1,764 s each on 16 vCPUs (AMD EPYC, Intel Xeon).", "HSE06-D3(BJ) single point, with a search for lower electronic states (165 atoms): 21 s on one H100.", "ωB97M-V single point, with a search for lower electronic states (165 atoms): 43 s on one H100.", "r²SCAN+rVV10 force constants by finite differences in the DFT code, 14 runs (29 to 181 atoms): 400 to 4,366 s each on 16 vCPUs (AMD EPYC, AMD EPYC 9755, Intel Xeon 6975P-C, Intel Xeon Platinum 8488C).", "r²SCAN+rVV10 force constants by finite differences in the DFT code (16 atoms): 155 s on 8 vCPUs (AMD EPYC).", "rev-vdW-DF2 single points on 10 structures in the DFT code, with a search for lower electronic states (181 atoms): 1,546 s on 16 vCPUs (AMD EPYC 9755).", "RPBE single points on 10 structures in the DFT code, with a search for lower electronic states (181 atoms): 1,108 s on 16 vCPUs (AMD EPYC 9755).", "HSE06-D3(BJ) single points on 10 structures in the DFT code, with a search for lower electronic states (181 atoms): 197 s on one H100.", "ωB97M-V single points on 10 structures in the DFT code, with a search for lower electronic states (181 atoms): 507 s on one H100.", "search for bound states with the learned potential PET-MAD and D3(BJ) (181 atoms): 842 s on 16 vCPUs (AMD EPYC).", "search for low forms with the learned potential PET-MAD and D3(BJ) (165 atoms): 2,727 s on 16 vCPUs (AMD EPYC).", "r²SCAN+rVV10 relaxation of a molecule in the DFT code, with the learned potential OrbMol-v2 choosing the steps, 2 runs (16 to 29 atoms): 28 to 823 s each on 16 vCPUs (AMD EPYC).", "ωB97M-V single point of a molecule in the DFT code, with a search for lower electronic states, 2 runs (16 to 29 atoms): 23 to 29 s each on one H200."]}